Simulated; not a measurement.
{"formula": "CaMgB14", "space_group": "Imma", "property": "point defect", "of": {"defect": "B vacancy", "site": ["B", "8h", 0, 0.1374, 0.3763]}, "method": {"name": "HSE06 supercell at one k-point, with the atoms held where r²SCAN left them after a search in PBEsol, and corrected for its size, with a higher spin's energy counted from its closed shell's by a second code", "program": "VASP 6.6.1, with our DFT code for the band gap and the permittivities, our DFT code for the energy of a higher spin against its closed shell, and pydefect 0.10.1 for the correction", "known_error": "This sort of defect wasn't checked systematically, but donors' levels deeper than 0.1 eV were 0.3 eV from measured ones on average, and anion vacancies' 0.5 eV. None of those checks against measurement had a state whose energy was counted from its closed shell's by a second code, as one is here."}, "notes": ["VASP then ran HSE06 on six of the defect's structures and on the perfect cell, with the atoms held. Those are the states that were stable in r²SCAN or might become so, and the hybrid hasn't tested any other charge. The valence-band top is the perfect cell's highest level, moved by r²SCAN's step from its k-point to the true top, and the gap of 1.8 eV is HSE06's by our DFT code.", "The remaining notes are on the crystal's structure and ground state.", "The gap in r²SCAN is typically 20 to 30% too narrow, by our tests."], "caution": "Some of these results are doubtful; see the notes after them.", "values": {"host_band_gap_eV": 1.77, "stable_charges": [3, 2, 1, 0, -1, -2], "transition_levels": [{"charges": "+3/+2", "above_valence_band_eV": 0.33, "below_conduction_band_eV": 1.44}, {"charges": "+2/+1", "above_valence_band_eV": 0.6, "below_conduction_band_eV": 1.18}, {"charges": "+1/0", "above_valence_band_eV": 0.97, "below_conduction_band_eV": 0.8}, {"charges": "0/-1", "above_valence_band_eV": 1.35, "below_conduction_band_eV": 0.43}, {"charges": "-1/-2", "above_valence_band_eV": 1.63, "below_conduction_band_eV": 0.15}]}, "structure": {"cell": {"a": 5.929, "b": 10.632, "c": 8.256}, "sites": [["Ca", "4e", 0, 0.25, 0.6395], ["Mg", "4c", 0.25, 0.25, 0.25], ["B", "8h", 0, 0.0829, 0.1716], ["B", "8h", 0, 0.1374, 0.3763], ["B", "8h", 0, 0.1654, 0.973], ["B", "16j", 0.158, 0.0599, 0.8392], ["B", "16j", 0.2482, 0.0772, 0.0455]], "relaxed_in": "r²SCAN", "starting_structure": "a calculated one from the Alexandria database"}, "ground_state": {"method": "r²SCAN", "program": "our DFT code", "energy_above_hull_meV_per_atom": 22, "magnetic_order": "none"}, "notes_on_the_results": {"notes": ["Charges from +3 to −3 were calculated, in a supercell of 128 atoms whose images lie 10.2 Å apart. There, at one mean-value k-point, away from Γ, VASP relaxed 27 defect structures with PBEsol, and then, with r²SCAN, the best at each charge that the defect held. A relaxation stops, often at its first step in the second functional, once it is predicted to gain under 4 meV more in the first or 8 meV in the second, and that gain is counted. One that runs out of steps may have up to 50 meV left. The size correction (after Kumagai and Oba) uses a static permittivity of 11.5 to 12.6 by axis. Of three sites it is on the one that is lowest at a charge of +1, by 0.12 and 0.71 eV in PBEsol. Its other charges were started only there, and on another site its levels may differ. Of the five sites that B has, only three were calculated.", "As the Fermi level rises through the gap, the defect's charge goes from +3 to +2, then +1, then 0, then −1, then −2. (+3/+2) lies 0.33 eV above the valence-band top and 1.44 eV below the conduction-band bottom. (+2/+1) lies 0.60 eV above the valence-band top and 1.18 eV below the conduction-band bottom. (+1/0) lies 0.97 eV above the valence-band top and 0.80 eV below the conduction-band bottom. (0/−1) lies 1.35 eV above the valence-band top and 0.43 eV below the conduction-band bottom. (−1/−2) lies 1.63 eV above the valence-band top and 0.15 eV below the conduction-band bottom.", "At a charge of +1, with two unpaired electrons and 48% of the atoms' spin on two B, its 3 nearest B (at first 1.75 to 1.79 Å away) move about 0.1 Å outwards. At a charge of 0, with three unpaired electrons and 63% of the atoms' spin on four B, its 3 nearest B (at first 1.75 to 1.79 Å away) move about 0.1 Å outwards. At a charge of +2, with one unpaired electron and 39% of the atoms' spin on one B, its 3 nearest B (at first 1.75 to 1.79 Å away) move about 0.15 Å outwards. At a charge of −1, with two unpaired electrons, one B atom nearby moves 2.1 Å, into the empty site (so that the vacancy is then on that atom's site), and then has 2 B at 1.72 Å. At a charge of +3, its 3 nearest B (at first 1.75 to 1.79 Å away) move about 0.15 Å outwards.", "Where a closed shell's last filled and first empty orbitals lay close in energy and were at least partly localised, our DFT code relaxed it in r²SCAN both without spin and as a triplet. For the charge of −1, where they lay 0.33 eV apart, the triplet was then relaxed in VASP too, and there it lies 0.10 eV lower than the closed shell, and so takes its place. So the spin at −1 is unsure in r²SCAN. Our DFT code then ran HSE06 on both spins, each held at its own structure in r²SCAN. The higher spin's energy is VASP's for the closed shell plus our DFT code's difference, and its atoms' spins are our DFT code's, by Hirshfeld's partition. In HSE06 the triplet at −1 is 0.03 eV lower than the closed shell, and takes its place. That is too near for HSE06 to settle the spin. No state with opposed spins and no net moment was sought.", "That near the conduction-band bottom, and at so high a charge, (−1/−2) may not lie in the gap at all, given the error of the correction for the cell's size.", "Each charge's spin was chosen at a k-point that splits degenerate levels, and in PBEsol unless another came close there or a triplet was run as above, so a higher one may be the true one. At a charge of −1 the vacancy has moved from the site that is named to a neighbouring one, which may be of another kind. Only the nearest neighbours are listed, so longer bonds may be left out.", "In r²SCAN another spin lay about as low at a charge of 0. The hybrid wasn't run with that spin, so such a charge may be more stable than it seems here."]}, "run_times": {"this_property": ["Our DFT code, r²SCAN single point (32 atoms, 45 k-points): 6 s on 4 vCPUs (AMD EPYC).", "Our DFT code, HSE06 single point with band energies (32 atoms, 75 k-points, bands at 5 k-points): 2.4 min on 16 vCPUs (AMD EPYC).", "Our DFT code, r²SCAN single point with band energies (32 atoms, 75 k-points, bands at 4 k-points): 9 s on 4 vCPUs (AMD EPYC).", "Our DFT code, r²SCAN DFPT Γ-point phonons, permittivity and Born charges with their ground state (32 atoms, 72 k-points, further k-points of its own for the field's response): 73 s on 16 vCPUs (AMD EPYC).", "pydefect, finite-size charge corrections, 37 runs: 2 to 4 s each on 4 vCPUs, summing to 1.7 min.", "Our DFT code, r²SCAN relaxation of a supercell's atoms, to compare its spins, 4 runs (127 atoms, 1 k-point): from 18 s (1 step) to 2.4 min (spin-polarised, 4 steps) on 4 vCPUs (Intel Xeon), summing to 5.3 min.", "Our DFT code, HSE06 single point of a supercell, to compare its spins, 2 runs (127 atoms, 1 k-point): 1.7 min and 2.2 min (spin-polarised) on 4 vCPUs (Intel Xeon).", "Its runs, timed or not, include those on the perfect crystal, and the semilocal search for the defect's structures."]}}